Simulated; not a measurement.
{"formula": "Fe6GaGe", "space_group": "P4/mmm", "property": "plasma frequency and Fermi velocity", "method": {"name": "r²SCAN", "program": "The DFT code and BoltzTraP2 26.3.1", "known_error": "In our tests on 28 metals, its plasma frequencies missed the measured ones by 13% in the median and were mostly too high, most of all in the magnets Fe and FeSn, at 1.7 and 2.6 times the measured."}, "notes": ["BoltzTraP2 interpolated the bands from 3536 irreducible k-points. The sums over the Fermi surface are at 300 K, without spin–orbit coupling. The plasma frequency is Drude's, unscreened. All electrons are taken to have one mean free path λ, which isn't calculated. Correlations that make electrons heavier are left out.", "These are the figures of the magnetic order that is given, and can change much with that order.", "The remaining notes are on the crystal's structure and ground state.", "r²SCAN puts the magnetic metals Cr, Fe and Co too low in energy beside many of their compounds, so one that has been made can seem unstable, most of all where that element is among its competing phases.", "r²SCAN can give a metal moments that are too large, or that the real one lacks, and can choose the wrong order."], "caution": "The crystal's structure or ground state is in some doubt; see the notes after the results.", "structure": {"cell": {"a": 4.249, "c": 5.363}, "sites": [["Fe", "1a", 0, 0, 0], ["Fe", "1d", 0.5, 0.5, 0.5], ["Fe", "4i", 0, 0.5, 0.2471], ["Ga", "1b", 0, 0, 0.5], ["Ge", "1c", 0.5, 0.5, 0]], "relaxed_in": "r²SCAN", "starting_structure": "a calculated one from the Open Quantum Materials Database"}, "values": {"plasma_frequency_eV": 5.71, "rms_fermi_velocity_1e5_m_per_s": 5.34, "resistivity_times_mean_free_path_1e-16_ohm_m2": 10.0, "lowest_plasma_frequency_eV": 5.27, "highest_plasma_frequency_eV": 5.92, "resistivity_times_mean_free_path_along_best_axis_1e-16_ohm_m2": 9.81, "resistivity_times_mean_free_path_along_worst_axis_1e-16_ohm_m2": 10.4, "spin_polarisation_of_current_percent": 73}, "ground_state": {"method": "r²SCAN", "program": "dft", "energy_above_hull_meV_per_atom": 49, "magnetic_order": "ferromagnetic"}, "notes_on_the_results": {"notes": ["The plasma frequency is 5.92 eV in the ab plane and 5.27 along c, with a root mean square of 5.71.", "The resistivity times λ is 9.81 × 10⁻¹⁶ Ω m² in the ab plane and 10.4 along c, with a harmonic mean of 10.0.", "The mean plasma frequency is 5.32 eV for the majority spin and 2.09 eV for the minority spin, which add in squares. In these sums the two spins have 0.17 and 0.36 states per eV and atom, with root-mean-square velocities of 8.71 and 2.39 × 10⁵ m/s. With one relaxation time, the current's spin polarisation is 73%, in favour of the majority spin.", "The remaining notes are on the crystal's structure and ground state.", "The crystal lies 49 meV per atom above another structure of this formula, one built by analogy with a form of Ni₆AlGe, in space group P4/mmm too but with its atoms arranged differently."]}, "run_times": {"this_property": ["r²SCAN single point with band energies, 17 runs (8 atoms, 864 k-points, spin-polarised): from 8 s (bands at 90 k-points) to 31 s (bands at 505 k-points) on 16 vCPUs, summing to 5.4 min.", "BoltzTraP2, band interpolation and Boltzmann transport, 4 runs (8 atoms, 13 bands): from 21 s (90 irreducible k-points) to 31 s (1,296 irreducible k-points) on 4 vCPUs (AMD EPYC), summing to 99 s.", "BoltzTraP2, band interpolation and Boltzmann transport (8 atoms, 13 bands, 3,536 irreducible k-points): 2.0 min on 32 vCPUs (AMD EPYC).", "Together these used 2.6 vCPU-hours."]}}